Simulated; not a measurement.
{"property": "core-level binding energies and their shifts (XPS)", "surface": "bare monoclinic ZrO₂(-111)", "species": "C4F8 (octafluorocyclobutane), adsorbed whole. 2 of its F are each bonded to 1 Zr of the surface.", "structure_from": "r²SCAN+rVV10 in our DFT code relaxed it, after a search with a learned potential. It's the lowest structure found in which the adsorbate stays whole, and its reactions, which may lead lower, weren't searched for. In that functional it lies at -0.66 eV from the clean slab and the free adsorbate.", "series": ["Core levels after adsorption of the fluorocarbons on bare monoclinic ZrO₂(-111), changing the carbon frame", "Core levels after adsorption of C4F8 on bare oxides, changing the oxide", "Core levels after adsorption of C4F8 on monoclinic ZrO₂(-111), changing how the surface is ended"], "slab": "The slab was cut from the bulk crystal, with 3 trilayers, of which the lowest is held. Its back is bare and relaxed. Here its cell has 72 O, 36 Zr, 8 F and 4 C in all, on 1.33 nm², which makes 0.75 of the added species per nm².", "definition": "A binding energy is the energy that takes one electron out of that atom's core shell, with the other electrons relaxed and the nuclei held, as in the main line of an X-ray photoelectron spectrum (XPS). It counts from the clean face's vacuum level, with the substrate's own lines held where they are on the clean face, as spectra are aligned in practice. A measured spectrum counts from the sample's Fermi level, and so lies several eV lower, so it's the distances between the lines here, the substrate's included, that compare with one. A shift is this line less the other, so that a positive one is a higher binding energy. Its initial-state part is the change in the depth of the shell's Kohn–Sham level without a hole, and its final-state part is the rest, which is negative where the hole is better screened. Satellites, multiplets and vibrations are left out.", "method": "Plane-wave PAW DFT in VASP 6.6.1, in r²SCAN, HSE06 and PBEsol, all on that one structure, with a cutoff of 450 eV, real-space projectors, Gaussian smearing of 0.05 eV, the Γ point, and the Coulomb kernel cut off across the vacuum. The PAW files are O, Zr_sv, F and C. Each energy is the difference of two self-consistent total energies, with and without the hole (ΔSCF). The hole is spherical and has no spin, and the rest of the core is frozen. The runs have no spin. The electron leaves the slab. Our own classical correction turns the thin slab, with a hole in every cell, into a thick solid with one hole. It treats the hole as a charge in a layered dielectric (after Komsa and Pasquarello, Phys. Rev. Lett. 110, 095505, 2013), whose permittivity is the slab's own answer to a field in r²SCAN. With a hole the bands' fillings are held, with few or no empty bands, so VASP's warnings of too few bands and of their order are expected. The energy is minimised until a step gains under 3 meV, or for at most 16 steps (twice, if those still gain over 30), in PBEsol from the ground state's orbitals, and then in each other functional from the last one's. That aims at the state which grows out of the ground state, though where the hole pulls an empty level down, electrons can drift into it. Charges are Bader's, from critic2, and count the hole's own. They're only a rough guide to a shift, since a hole makes its atom's basin swell, and the border between two atoms of one element moves easily. So a species' gain of Bader electrons overstates what the hole draws from the slab, most of all where its atom is bonded to the surface. A bond here is a distance within about 0.4 Å of the sum of two covalent radii.", "scale": "The calculation gives only differences, so each functional is made to match one measured line of each element, which no shift depends on: F 1s at 694.31 eV in HF gas (as given by Beach, 1985); C 1s at 290.84 eV in CH4 gas (as given by Wang and Chong, 2025); Zr 3d5/2 at 178.8 eV from the Fermi level in zirconium (as given by the X-Ray Data Booklet), with HSE06 made to match r²SCAN on ZrCl4 gas instead; O 1s at 539.9 eV in H2O gas (as given by Ozaki et al., 2016). ", "known_errors": "Our lab check was on OH, water and small molecules on oxides, half of them on TiO₂. r²SCAN missed 14 measured shifts between two lines of one element in one sample by 0.30 eV on average, or 11% of their mean size (HSE06 by 0.31 eV and PBEsol by 0.29 eV), and by 1.1 at most, and had the right sign in 14 of the 14 of 0.2 eV or more. It missed 4 distances between lines of unlike elements by 0.34 eV on average, or 0.16% (HSE06 by 0.26 eV and PBEsol by 0.53 eV), and by 0.5 at most. That met our own marks. It had no case like this one, with such a species on this sort of substrate, so these values' errors may be larger. A transition metal's own line in a compound is less sure: r²SCAN missed 6 measured shifts of Ti, Cr, Fe and Co between gases by 0.45 eV on average, or 18% (HSE06 by 0.30 eV). The scale of Zr is set in a metallic crystal, and carries over to other materials less well. On such scales r²SCAN's binding energies of gases were off from measurements by -0.1 to +0.1 eV for Sn, -1.2 to -0.3 eV for Ti, -1.1 to -0.3 eV for Cr, +0.3 to +0.4 eV for Fe and +0.2 to +0.9 eV for Co (at most 0.3%), and no other element was tested. A distance between such a line and another element's has that error too, and shifts between like compounds should be surer. On the molecules by which we chose the PAW files, r²SCAN's shifts differed on average from those of all-electron PySCF, whose whole core relaxes, by 0.03 eV for F (3%; 8 molecules; 0.01 eV in the final-state part alone), 0.05 eV for C (1%; 10 molecules; 0.03 eV in the final-state part alone), 0.05 eV for Zr (2%; 4 molecules; 0.05 eV in the final-state part alone) and 0.03 eV for O (2%; 8 molecules; 0.05 eV in the final-state part alone). In tests on a few insulators and semiconductors, a line moved by 0.03 eV on average and 0.16 at most with the holes twice as far apart, at the same coverage (21 holes, in PBEsol); by 0.03 eV on average and 0.10 at most with a thicker slab (9 holes, in PBEsol); by 0.01 eV on average and 0.08 at most with a finer k-mesh (15 holes, in PBEsol); by 0.03 eV on average and 0.13 at most with a cutoff of 600 eV and exact projectors (9 holes, in r²SCAN). Between our thin slabs of one compound, the distance of the substrate's own lines from each other varies by up to about 0.4 eV (0.7 in SrTiO₃). No shift of a surface species from a free molecule was checked against measurements, and such a one also has the error of the face's vacuum level. The lines are for this coverage, and include the field of the species in the other cells. In three PBEsol tests outside metals, a quarter of the coverage moved a line by 0.14 to 0.37 eV, or 14 to 27% of the species' change to the vacuum level. A line also depends on its structure: bonds 0.02 Å shorter moved one molecule's Hf 4f by 0.22 eV.", "substrate": {"about": "Its own lines are of a hole on one atom near the clean slab's middle, which is only 4 Å under its outermost atoms, moved by their initial-state shifts to the mean of that element's atoms there.", "binding_energy_eV": {"Zr 3d5/2": {"r²SCAN": 186.73, "HSE06": 186.76, "PBEsol": 186.43}, "O 1s": {"r²SCAN": 535.15, "HSE06": 535.18, "PBEsol": 535.34}}, "standard_deviation_of_those_atoms'_levels_in_r²SCAN_eV": {"Zr": 0.09, "O": 0.29}, "electronic_permittivity_in_the_slab's_middle_in_r²SCAN": 4.9, "change_of_the_vacuum_level_from_the_clean_face's_in_r²SCAN_eV": -0.32}, "lines": [{"line": "F 1s", "atom": "F1", "which_is": "F in C4F8, bonded to C, and to Zr of the surface", "atoms_like_it_with_itself": 2, "bond_lengths_ang": {"C": [1.35], "surface Zr": [2.68]}, "height_over_the_clean_face's_outermost_heavy_atom_ang": 1.6, "binding_energy_eV": {"r²SCAN": 694.14, "HSE06": 694.19, "PBEsol": 694.01}, "shifts": [{"from": "free C4F8's F bonded to C", "eV": {"r²SCAN": -0.59, "HSE06": -0.57, "PBEsol": -0.68}, "initial-state_part_in_r²SCAN_eV": 0.86, "final-state_part_in_r²SCAN_eV": -1.45}], "in_r²SCAN": {"bader_charge_without_and_with_the_hole_e": [-0.67, 0.04], "species'_gain_of_bader_electrons_with_the_hole": 0.08, "range_of_the_like_atoms'_initial-state_shifts_from_this_one_eV": [0.0, 0.17], "correction_for_the_hole's_images_already_included_eV": 2.72}}, {"line": "C 1s", "atom": "C2", "which_is": "C in C4F8, bonded to 2 F and 2 C", "atoms_like_it_with_itself": 4, "bond_lengths_ang": {"F": [1.33, 1.34], "C": [1.57, 1.57]}, "height_over_the_clean_face's_outermost_heavy_atom_ang": 3.6, "binding_energy_eV": {"r²SCAN": 296.7, "HSE06": 296.97, "PBEsol": 296.52}, "shifts": [{"from": "free C4F8's C bonded to 2 F and 2 C", "eV": {"r²SCAN": -0.4, "HSE06": -0.37, "PBEsol": -0.46}, "initial-state_part_in_r²SCAN_eV": 0.53, "final-state_part_in_r²SCAN_eV": -0.93}], "in_r²SCAN": {"bader_charge_without_and_with_the_hole_e": [1.31, 0.41], "species'_gain_of_bader_electrons_with_the_hole": 0.08, "range_of_the_like_atoms'_initial-state_shifts_from_this_one_eV": [-0.03, 0.19], "correction_for_the_hole's_images_already_included_eV": 2.95}}, {"line": "F 1s", "atom": "F3", "which_is": "F in C4F8, bonded to C", "atoms_like_it_with_itself": 6, "bond_lengths_ang": {"C": [1.34]}, "height_over_the_clean_face's_outermost_heavy_atom_ang": 4.3, "binding_energy_eV": {"r²SCAN": 694.37, "HSE06": 694.43, "PBEsol": 694.28}, "shifts": [{"from": "free C4F8's F bonded to C", "eV": {"r²SCAN": -0.35, "HSE06": -0.33, "PBEsol": -0.4}, "initial-state_part_in_r²SCAN_eV": 0.46, "final-state_part_in_r²SCAN_eV": -0.81}], "in_r²SCAN": {"bader_charge_without_and_with_the_hole_e": [-0.65, 0.08], "species'_gain_of_bader_electrons_with_the_hole": 0.07, "range_of_the_like_atoms'_initial-state_shifts_from_this_one_eV": [-0.03, 0.21], "correction_for_the_hole's_images_already_included_eV": 3.03}}, {"line": "Zr 3d5/2", "atom": "Zr4", "which_is": "surface Zr bonded to 6 O, and to F of the species", "atoms_like_it_with_itself": 2, "bond_lengths_ang": {"O": [1.98, 2.0, 2.12, 2.27, 2.28, 2.29], "species F": [2.68]}, "height_over_the_clean_face's_outermost_heavy_atom_ang": -0.9, "binding_energy_eV": {"r²SCAN": 186.69, "HSE06": 186.73, "PBEsol": 186.39}, "shifts": [{"from": "the substrate's own line", "eV": {"r²SCAN": -0.04, "HSE06": -0.04, "PBEsol": -0.04}, "initial-state_part_in_r²SCAN_eV": -0.17, "final-state_part_in_r²SCAN_eV": 0.13}], "in_r²SCAN": {"bader_charge_without_and_with_the_hole_e": [2.63, 2.69], "range_of_the_like_atoms'_initial-state_shifts_from_this_one_eV": [0.0, 0.18], "correction_for_the_hole's_images_already_included_eV": 2.22}}], "agreement_of_the_functionals": {"shifts_whose_sign_they_agree_on": 3, "shifts_whose_sign_they_disagree_on": 0, "other_shifts_within_0.1_eV_of_zero_in_one_or_more": 1, "their_mean_span": "0.07 eV, or 20% of the shifts' mean size"}, "clean_face's_top_atoms'_binding_energies_in_r²SCAN_eV": ["Zr bonded to 6 O, 1.4 Å deep: 186.75", "Zr bonded to 7 O, 1.4 Å deep: 186.50"], "structure": {"about": "In Å, with z along the outward normal. The atoms with lines are numbered, and the rest of the species and the slab's nearest atoms follow.", "cell_ang": [[11.97, 0.0, 0.0], [-4.981, 11.115, 0.0], [0.0, 0.0, 24.0]], "atoms": ["F1 0.00 0.00 0.00", "C2 -1.93 -1.76 1.96", "F3 -1.80 -2.89 2.65", "Zr4 0.99 0.14 -2.49", "F -1.29 -3.19 0.08", "C -1.47 -1.94 0.46", "F -2.33 -1.31 -0.39", "C -0.18 -1.10 0.76", "F 0.92 -1.85 0.78", "C -0.73 -0.77 2.20", "F -1.13 0.50 2.31", "F 0.08 -1.09 3.20", "F -3.14 -1.24 2.12", "O 2.52 -0.74 -1.60", "O 1.91 -0.63 -4.09", "O 2.28 1.82 -2.53", "O -0.90 0.22 -3.74", "O -0.17 2.06 -2.06", "O -0.20 -1.79 -2.17", "Zr -2.11 -1.35 -3.02", "O -4.07 -1.89 -2.62", "O -3.26 0.45 -2.72", "O -0.84 -5.38 -2.05", "Zr 3.60 -1.58 -3.03", "O -3.81 -4.43 -1.60", "Zr 0.36 -3.83 -2.76", "Zr 1.03 3.59 -2.76"]}, "run_times": ["the ground state of a slab in VASP, in PBEsol and then r²SCAN and then HSE06, with its answer to a field (120 atoms): 3,079 s on 16 vCPUs (AMD EPYC).", "a core hole of a slab in VASP, in PBEsol and then r²SCAN and then HSE06, 4 runs (120 atoms): 1,679 to 2,348 s each on 16 vCPUs (AMD EPYC, Intel Xeon)."]}